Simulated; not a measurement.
{"material": "amorphous SiO₂/largely crystalline HfO₂ with an oxide layer of 50% B and 50% Ce", "family": "dipole layers between amorphous silica and largely crystalline hafnia", "design": {"dopant": "B", "codopant": "Ce", "share": 50}, "added_cations_1e14_per_cm2": {"B": 3.63, "Ce": 3.63}, "method": "Learned potentials made this structure. NEP89 quenched the two films, and PET-MAD relaxed them, and then, with every mass set to 25 u, melted the middle of the stack at 5000 K, held it at 3200 K for 4.5 ps, cooled it to 1400 K in 9 ps and then to 100 K, and relaxed it. r²SCAN at 500 eV (PAW, Γ point, dipole correction) then relaxed it for up to 12 steps, towards 0.12 eV/Å. Atoms tagged 0 stayed where the potentials put them, and those tagged 2 moved as one body. The undoped stacks' and crystalline oxides' values were calculated beforehand in the DFT code, with the same PAW files. A threshold shift is the vacuum step of a blank, which is the same stack with a layer of HfO₂, less this stack's.", "check_against_measurements": "This method missed its check: for six elements, differences between mean shifts were 0.32 V off, where 0.25 was allowed and predicting no change gives 0.44. That supports a large change's direction, and not its size. The other quantities are unchecked. No measured shift was compared for B. No measured shift was compared for Ce.", "limits": "There is no silicon channel, gate metal or fixed charge, and the layer was put at the interface by hand. The potentials have no explicit long-range electrostatics. PET-MAD's energies favour large dipoles more than r²SCAN's do, so it probably exaggerates differences between layers. The slab's free faces can set its gap. The melt's height is fixed by an assumed volume for each oxide, which the added thickness mostly repeats.", "note": "This is one small glass. Its step scatters from glass to glass by 0.6 to 1.2 V, depending on the layer, so only the mean of many is a prediction. A state's shares are as the DFT code divides it among the atoms, and another division would give other shares.", "zero_of_the_shifts": "The blank only adds HfO₂ to HfO₂, which should shift nothing, yet its vacuum step lies 0.26 ± 0.05 V from that of the stack with no layer, for an unknown cause. So the zero of these shifts is unsure by about that much, and those from the blank were mostly more negative than the measured ones.", "threshold_shift_of_all_cells_V": {"mean": -0.518, "standard_error": 0.064, "cells": 124, "mean_from_the_stack_with_no_layer": -0.257}, "r2SCAN": {"vacuum_step_hafnia_less_silica_eV": -0.815, "slab_gap_eV": 0.9, "highest_filled_state_shares": {"O": 0.96, "Si": 0.0, "Hf": 0.04, "Ce": 0.0, "B": 0.0}, "lowest_empty_state_shares": {"O": 0.04, "Si": 0.0, "Hf": 0.0, "Ce": 0.96, "B": 0.0}, "threshold_shift_V": -0.153, "largest_force_left_eV_per_angstrom": 0.068, "dopants": {"B": {"effective_coordination_number": 2.97, "oxygen_bond_angstrom": 1.371, "share_of_its_oxygens_on_Si": 0.27, "share_of_its_oxygens_on_Hf": 0.55}, "Ce": {"effective_coordination_number": 4.62, "oxygen_bond_angstrom": 2.197, "share_of_its_oxygens_on_Si": 0.47, "share_of_its_oxygens_on_Hf": 0.53}}, "Si_O_Si_bridges": 40, "oxygens_on_one_Si": 16, "O_O_bonds": 0}, "structure_from_the_learned_potentials": {"cell_angstrom": [10.5, 10.5, 29.0], "elements": "O O O Si O O Si O O Si Si Si O O Si Si O Si O Si O Si Si Si O O Si O Si O O O Si Si O O Si O O Si O O Si O O O O O O O O O O Si O Si Si O O Si O O O O O O O O Si O O O O Hf Hf O O O O O O O O Hf Hf O O Hf O O O Hf O O O O Hf Hf O O O O Hf O Hf O O O Hf O Hf Hf O O O O O Hf Hf Hf O O O Hf Hf O O Hf O Hf O O O Hf O Hf O O O O Hf O Hf O O O Ce O O Ce Ce O B O O O O B B Ce B O O O O O", "tags": "0110111100111100010000100000110111010111101111010000110011100111100010102121122122212112121111111122221112222122121112211221221112222211211222111111111111111111111111", "positions_angstrom": [[9.99, 1.163, 5.296], [9.915, 9.616, 13.458], [9.411, 5.934, 15.334], [6.334, 0.602, 7.086], [10.08, 7.957, 9.235], [9.826, 4.182, 12.06], [0.585, 3.89, 11.108], [0.968, 9.199, 11.462], [8.33, 4.993, 7.788], [7.31, 4.896, 9.053], [0.005, 1.479, 9.123], [4.4, 8.418, 9.815], [7.926, 8.945, 10.162], [7.057, 0.551, 11.251], [10.016, 8.405, 7.677], [2.273, 7.023, 6.906], [2.165, 5.665, 6.008], [8.792, 7.598, 10.205], [5.89, 4.426, 8.372], [10.462, 2.546, 6.085], [2.137, 4.033, 8.077], [7.879, 7.685, 5.863], [4.101, 5.858, 11.543], [8.198, 4.75, 6.172], [9.816, 9.944, 7.176], [5.176, 10.099, 6.534], [4.969, 8.501, 6.756], [7.59, 0.715, 6.067], [4.941, 3.248, 12.591], [7.78, 6.325, 9.883], [8.616, 7.689, 7.3], [6.422, 2.829, 13.058], [2.174, 3.344, 13.625], [0.017, 8.426, 12.535], [2.608, 6.528, 8.431], [7.565, 3.834, 10.234], [9.007, 10.452, 5.851], [0.825, 5.127, 10.06], [3.34, 5.034, 10.381], [7.763, 0.022, 9.869], [4.653, 0.429, 12.603], [3.49, 7.952, 6.311], [1.31, 8.87, 18.917], [7.561, 6.078, 13.773], [9.083, 0.893, 9.613], [6.257, 8.889, 12.846], [8.546, 9.016, 5.099], [1.711, 4.575, 14.55], [6.987, 0.029, 8.451], [0.841, 7.789, 6.955], [8.214, 6.169, 5.329], [1.482, 3.083, 5.724], [4.708, 7.134, 10.751], [5.864, 10.112, 11.874], [6.249, 7.796, 6.018], [5.566, 3.624, 6.973], [2.222, 5.179, 9.234], [5.293, 4.79, 11.999], [1.061, 0.239, 9.227], [2.477, 4.132, 6.492], [10.492, 2.224, 7.668], [0.414, 2.562, 10.229], [5.18, 9.634, 10.489], [2.855, 8.89, 9.721], [3.542, 6.362, 12.975], [5.664, 2.043, 7.286], [4.088, 3.887, 6.345], [4.992, 8.235, 8.345], [1.885, 9.984, 10.409], [6.736, 4.058, 5.925], [9.436, 7.49, 11.707], [9.41, 3.754, 5.742], [3.582, 0.375, 21.887], [6.447, 0.143, 19.919], [2.17, 5.631, 22.372], [2.392, 3.891, 18.122], [2.128, 8.902, 20.319], [8.791, 2.133, 23.852], [8.793, 9.129, 23.853], [4.829, 5.924, 19.826], [1.055, 0.382, 22.087], [6.306, 3.883, 22.087], [0.733, 9.132, 23.899], [3.881, 9.219, 16.622], [10.086, 0.381, 23.479], [6.704, 0.316, 17.925], [0.727, 10.264, 18.466], [2.171, 9.131, 22.372], [7.634, 3.108, 17.906], [8.792, 5.633, 23.854], [2.733, 0.625, 11.173], [8.615, 3.602, 19.652], [7.458, 2.027, 20.317], [3.847, 7.554, 15.3], [1.525, 1.892, 13.912], [0.685, 1.762, 16.524], [3.874, 7.778, 19.787], [7.606, 9.288, 16.669], [8.834, 7.376, 21.895], [3.541, 9.129, 23.845], [8.834, 0.377, 21.896], [0.732, 2.132, 23.9], [5.543, 2.029, 17.54], [4.862, 2.273, 19.348], [1.055, 5.457, 18.21], [6.307, 0.384, 22.087], [3.581, 3.879, 21.889], [1.053, 3.881, 22.084], [4.834, 7.381, 23.474], [7.474, 5.68, 19.965], [7.422, 9.133, 22.38], [2.169, 2.133, 22.372], [0.206, 7.682, 18.899], [5.98, 2.132, 23.9], [4.024, 0.709, 17.172], [5.828, 9.265, 15.8], [6.092, 5.662, 16.23], [4.834, 0.381, 23.472], [10.086, 3.881, 23.478], [3.716, 4.074, 19.698], [2.328, 2.42, 20.248], [1.056, 7.381, 22.086], [6.307, 7.383, 22.089], [6.156, 6.213, 18.29], [4.834, 3.881, 23.473], [5.981, 5.631, 23.901], [1.588, 6.424, 16.607], [9.258, 2.323, 16.864], [7.821, 7.631, 18.021], [7.421, 2.133, 22.379], [3.539, 2.13, 23.843], [3.541, 5.633, 23.844], [0.734, 5.63, 23.899], [10.086, 7.381, 23.478], [7.7, 9.127, 20.235], [8.884, 7.216, 19.729], [3.583, 7.377, 21.887], [4.961, 9.376, 20.076], [2.287, 5.681, 19.997], [8.831, 3.88, 21.896], [7.422, 5.632, 22.381], [5.981, 9.134, 23.9], [2.127, 6.503, 14.675], [5.585, 3.236, 15.903], [4.293, 2.386, 11.368], [2.662, 8.412, 18.093], [5.722, 7.443, 14.267], [8.963, 3.523, 15.197], [2.236, 9.644, 15.563], [7.804, 4.244, 12.33], [1.776, 1.684, 18.406], [5.142, 4.366, 17.885], [5.579, 4.419, 16.521], [7.987, 7.843, 15.24], [3.811, 3.307, 13.735], [8.842, 0.34, 16.237], [10.036, 2.505, 18.833], [3.864, 1.132, 11.699], [8.366, 6.598, 14.766], [0.633, 0.222, 14.868], [9.554, 4.629, 15.752], [10.195, 4.379, 16.942], [1.846, 3.727, 12.084], [0.865, 7.478, 13.54], [9.842, 5.366, 19.419], [5.016, 7.763, 17.976]]}, "structure_after_r2SCAN": {"cell_angstrom": [10.5, 10.5, 29.0], "elements": "O O O Si O O Si O O Si Si Si O O Si Si O Si O Si O Si Si Si O O Si O Si O O O Si Si O O Si O O Si O O Si O O O O O O O O O O Si O Si Si O O Si O O O O O O O O Si O O O O Hf Hf O O O O O O O O Hf Hf O O Hf O O O Hf O O O O Hf Hf O O O O Hf O Hf O O O Hf O Hf Hf O O O O O Hf Hf Hf O O O Hf Hf O O Hf O Hf O O O Hf O Hf O O O O Hf O Hf O O O Ce O O Ce Ce O B O O O O B B Ce B O O O O O", "tags": "0110111100111100010000100000110111010111101111010000110011100111100010102121122122212112121111111122221112222122121112211221221112222211211222111111111111111111111111", "positions_angstrom": [[9.99, 1.163, 5.296], [9.776, 9.546, 13.401], [9.183, 6.206, 15.119], [6.334, 0.602, 7.086], [10.058, 7.962, 9.231], [9.755, 4.256, 12.033], [0.501, 3.946, 11.071], [0.849, 9.247, 11.396], [8.33, 4.993, 7.788], [7.31, 4.896, 9.053], [0.004, 1.494, 9.119], [4.384, 8.445, 9.805], [7.908, 8.968, 10.169], [7.045, 0.606, 11.209], [10.016, 8.405, 7.677], [2.273, 7.023, 6.906], [2.165, 5.665, 6.008], [8.741, 7.6, 10.161], [5.89, 4.426, 8.372], [10.462, 2.546, 6.085], [2.137, 4.033, 8.077], [7.879, 7.685, 5.863], [4.081, 5.883, 11.515], [8.198, 4.75, 6.172], [9.816, 9.944, 7.176], [5.176, 10.099, 6.534], [4.969, 8.501, 6.756], [7.59, 0.715, 6.067], [4.884, 3.227, 12.462], [7.709, 6.369, 9.812], [8.616, 7.689, 7.3], [6.357, 2.821, 12.967], [2.1, 3.364, 13.554], [-0.065, 8.414, 12.449], [2.608, 6.528, 8.431], [7.568, 3.895, 10.284], [9.007, 10.452, 5.851], [0.76, 5.154, 9.997], [3.286, 5.076, 10.38], [7.766, 0.038, 9.855], [4.627, 0.509, 12.545], [3.49, 7.952, 6.311], [0.905, 9.114, 18.677], [7.305, 6.305, 13.64], [9.096, 0.882, 9.6], [6.217, 8.981, 12.79], [8.546, 9.016, 5.099], [1.749, 4.577, 14.554], [6.987, 0.029, 8.451], [0.841, 7.789, 6.955], [8.214, 6.169, 5.329], [1.482, 3.083, 5.724], [4.705, 7.173, 10.761], [5.836, 10.193, 11.818], [6.249, 7.796, 6.018], [5.566, 3.624, 6.973], [2.184, 5.189, 9.219], [5.237, 4.786, 11.953], [1.079, 0.272, 9.188], [2.477, 4.132, 6.492], [10.492, 2.224, 7.668], [0.36, 2.585, 10.238], [5.14, 9.694, 10.448], [2.825, 8.881, 9.741], [3.542, 6.403, 12.955], [5.664, 2.043, 7.286], [4.088, 3.887, 6.345], [4.992, 8.235, 8.345], [1.843, 9.993, 10.387], [6.736, 4.058, 5.925], [9.371, 7.443, 11.655], [9.41, 3.754, 5.742], [3.146, 0.652, 21.68], [6.053, 0.414, 19.726], [1.734, 5.908, 22.165], [1.991, 4.136, 17.941], [1.689, 9.198, 20.094], [8.354, 2.41, 23.644], [8.356, 9.406, 23.645], [4.397, 6.184, 19.623], [0.618, 0.659, 21.879], [5.87, 4.16, 21.88], [0.296, 9.409, 23.691], [3.544, 9.454, 16.451], [9.65, 0.658, 23.272], [6.311, 0.594, 17.724], [0.312, 10.476, 18.132], [1.734, 9.408, 22.165], [7.256, 3.409, 17.693], [8.355, 5.91, 23.647], [2.667, 0.62, 11.191], [8.206, 3.863, 19.449], [7.034, 2.304, 20.1], [3.564, 7.74, 15.195], [1.345, 1.963, 13.8], [0.277, 2.036, 16.307], [3.464, 8.065, 19.6], [7.228, 9.553, 16.497], [8.398, 7.653, 21.687], [3.104, 9.406, 23.638], [8.398, 0.654, 21.688], [0.296, 2.409, 23.692], [5.127, 2.294, 17.344], [4.444, 2.557, 19.144], [0.652, 5.695, 18.068], [5.87, 0.661, 21.879], [3.145, 4.156, 21.681], [0.617, 4.158, 21.877], [4.398, 7.658, 23.266], [7.054, 5.966, 19.778], [6.986, 9.41, 22.172], [1.732, 2.41, 22.164], [-0.19, 7.913, 18.69], [5.544, 2.409, 23.693], [3.631, 0.964, 16.984], [5.483, 9.484, 15.605], [5.774, 5.921, 16.051], [4.397, 0.658, 23.265], [9.65, 4.158, 23.271], [3.299, 4.324, 19.517], [1.901, 2.682, 20.041], [0.619, 7.658, 21.878], [5.871, 7.66, 21.881], [5.749, 6.474, 18.128], [4.398, 4.158, 23.266], [5.544, 5.908, 23.694], [1.26, 6.619, 16.464], [8.851, 2.594, 16.655], [7.411, 7.907, 17.846], [6.984, 2.41, 22.171], [3.103, 2.407, 23.635], [3.105, 5.91, 23.636], [0.298, 5.907, 23.691], [9.65, 7.658, 23.27], [7.287, 9.394, 20.026], [8.474, 7.49, 19.538], [3.147, 7.654, 21.68], [4.541, 9.664, 19.868], [1.85, 5.927, 19.822], [8.395, 4.157, 21.688], [6.985, 5.909, 22.173], [5.544, 9.411, 23.692], [1.982, 6.541, 14.625], [5.281, 3.502, 15.706], [4.266, 2.387, 11.2], [2.279, 8.66, 17.89], [5.438, 7.585, 14.148], [8.623, 3.819, 14.929], [1.915, 9.834, 15.381], [7.74, 4.318, 12.42], [1.354, 1.94, 18.198], [4.736, 4.637, 17.663], [5.25, 4.677, 16.336], [7.698, 8.076, 15.131], [3.726, 3.196, 13.574], [8.454, 0.608, 16.024], [9.628, 2.752, 18.615], [3.819, 1.16, 11.614], [8.1, 6.868, 14.612], [0.276, 0.393, 14.764], [9.237, 4.896, 15.538], [9.823, 4.603, 16.735], [1.769, 3.83, 12.04], [0.822, 7.44, 13.371], [9.414, 5.616, 19.209], [4.638, 8.035, 17.802]]}, "run_times": ["melt and quench of 2 cells with the learned potential PET-MAD, 64 runs (166 atoms): 3,548 to 6,232 s each on 4 vCPUs (AMD EPYC, Intel Xeon).", "r²SCAN relaxation, 127 runs (166 atoms): 503 to 9,206 s each on 16 vCPUs (AMD EPYC, Intel Xeon).", "HSE06 single point, 4 runs (166 atoms): 653 to 1,732 s each on 16 vCPUs (AMD EPYC, Intel Xeon)."]}